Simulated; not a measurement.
{"formula": "Pd14PtSe", "space_group": "Amm2", "property": "orbital make-up of the electronic states", "method": {"name": "r²SCAN, with Löwdin's projections of the states", "program": "our DFT code", "known_error": "In our tests on 61 crystals, our DFT code and VASP agreed within 0.05 eV on a centre and 1 point on a share nine times in ten, but another choice of orbitals often changes a share by 10 to 60% of itself, and typically moves a centre by 0.1 eV, or by 0.3 for an early metal's d and 0.7 for a metal's p."}, "notes": ["Our DFT code projects the states on free atoms' orbitals, made orthogonal by Löwdin's method, and our own script averages over energy, so counts and shares are approximate.", "A shell's centre is the mean energy of the middle 80% of its filled states, over all its element's atoms, and its marks are the means around their 10% and 90% points. Its count includes its share of the bonds, so a formally empty shell has one too.", "Energies are from the Fermi level, and states are counted down to −12 eV, or −17 for Se 4p. A shell may have gaps between its marks, so its centre is a mean and needn't be a level. Weight in a distant band can pull a mark far out, and the centre too.", "Densities of states are of both spins, and are converged to about 5%, except beside narrow peaks and in dips. Those at the Fermi level are averaged over about 0.1 eV, so beside a steep edge they take in its tail.", "The rest of the states lies in shells that aren't named, such as most elements' outer s, or in no orbital, as between the atoms. Most metals' empty p shells aren't projected on, so their neighbours' counts and shares take in part of that weight.", "These states are calculated without spin–orbit coupling, which would split Pt 5d and Se 4p."], "caution": "The crystal's structure or ground state is in some doubt; see the notes after the results.", "values": {"filled_shells": {"Pd 4d": {"electrons_per_atom": 9.3, "centre_eV": -2.53, "lower_mark_eV": -4.6, "upper_mark_eV": -0.5}, "Pt 5d": {"electrons_per_atom": 9.0, "centre_eV": -2.91, "lower_mark_eV": -5.1, "upper_mark_eV": -0.6}, "Se 4p": {"electrons_per_atom": 4.0, "centre_eV": -5.69, "lower_mark_eV": -7.1, "upper_mark_eV": -1.6}}, "states_at_the_fermi_level_per_eV_per_atom": 1.32, "mean_states_per_eV_per_atom_in_ranges_from_the_fermi_level": {"−1.5 to 0 eV": 1.72, "−0.3 to 0 eV": 1.73, "0 to 0.3 eV": 1.05, "0 to 1.5 eV": 0.47}, "shares_at_the_fermi_level_percent": {"Pd 4d": 85, "Pt 5d": 7, "Se 4p": 3, "the rest": 5}, "states_at_the_fermi_level_per_eV_per_atom_of_its_element": {"Pd 4d": 1.28, "Pt 5d": 1.49, "Se 4p": 0.58}}, "structure": {"cell": {"a": 9.086, "b": 5.601, "c": 9.553}, "sites": [["Pd", "2a", 0, 0, 0], ["Pd", "2a", 0, 0, 0.4986], ["Pd", "4c", 0.2454, 0, 0.6711], ["Pd", "4c", 0.2485, 0, 0.1742], ["Pd", "4d", 0, 0.2496, 0.7502], ["Pd", "4e", 0.5, 0.2448, 0.6027], ["Pd", "8f", 0.252, 0.2487, 0.9225], ["Pt", "2b", 0.5, 0, 0.3451], ["Se", "2b", 0.5, 0, 0.8867]], "relaxed_in": "r²SCAN", "starting_structure": "a calculated one from the Alexandria database"}, "ground_state": {"method": "r²SCAN", "program": "our DFT code", "energy_above_hull_meV_per_atom": 78, "magnetic_order": "ferromagnetic", "kind_of_order_is_decided_in_this_method": false}, "notes_on_the_results": {"notes": ["Within 1.5 eV of the Fermi level the density of states, per eV and atom and averaged over about 0.1 eV, is highest (2.03) at −0.35 eV. Within 1.5 eV of the Fermi level it is lowest (0.25) at +0.80 eV.", "The remaining notes are on the crystal's structure and ground state.", "The magnetic order is undecided, since the lowest states are too close to rank with confidence. DFT often gives a metal weak moments that the real one lacks, so this one's may not be real."]}, "run_times": {"this_property": ["Our DFT code, r²SCAN single point with density of states (16 atoms, 256 k-points, 1,568-point k-mesh for the density of states, spin-polarised): 6.7 min on 16 vCPUs (Intel Xeon)."]}}